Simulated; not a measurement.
{"formula": "Ba2Ca4N", "space_group": "I4/mmm", "property": "plasma frequency and Fermi velocity", "method": {"name": "r²SCAN", "program": "The DFT code and BoltzTraP2 26.3.1", "known_error": "In our tests on 28 metals, its plasma frequencies missed the measured ones by 13% in the median and were mostly too high, most of all in the magnets Fe and FeSn, at 1.7 and 2.6 times the measured."}, "notes": ["BoltzTraP2 interpolated the bands from 266 irreducible k-points. The sums over the Fermi surface are at 300 K, without spin–orbit coupling. The plasma frequency is Drude's, unscreened. All electrons are taken to have one mean free path λ, which isn't calculated. Correlations that make electrons heavier are left out.", "These are the figures of the magnetic order that is given, and can change much with that order."], "caution": "The crystal's structure or ground state is in some doubt; see the notes after the results.", "structure": {"cell": {"a": 4.992, "c": 23.464}, "sites": [["Ba", "4e", 0, 0, 0.3136], ["Ca", "4c", 0, 0.5, 0], ["Ca", "4e", 0, 0, 0.1006], ["N", "2a", 0, 0, 0]], "relaxed_in": "r²SCAN", "starting_structure": "a calculated one from the Alexandria database"}, "values": {"plasma_frequency_eV": 1.33, "rms_fermi_velocity_1e5_m_per_s": 2.21, "resistivity_times_mean_free_path_1e-16_ohm_m2": 64.8, "lowest_plasma_frequency_eV": 0.38, "highest_plasma_frequency_eV": 1.61, "resistivity_times_mean_free_path_along_best_axis_1e-16_ohm_m2": 45.2, "resistivity_times_mean_free_path_along_worst_axis_1e-16_ohm_m2": 495}, "ground_state": {"method": "r²SCAN", "program": "dft", "energy_above_hull_meV_per_atom": 62, "magnetic_order": "antiferromagnetic"}, "notes_on_the_results": {"notes": ["The plasma frequency is 1.61 eV in the ab plane and 0.38 along c, with a root mean square of 1.33. On their own k-mesh, these sums have 0.58 states per eV and atom at the Fermi level.", "The resistivity times λ is 45.2 × 10⁻¹⁶ Ω m² in the ab plane and 495 along c, with a harmonic mean of 64.8.", "The remaining notes are on the crystal's structure and ground state.", "Only some starts reach its moments, and DFT often gives such a metal moments that the real one lacks, so this one's may not be real."]}, "run_times": {"this_property": ["r²SCAN single point with band energies, 7 runs (14 atoms, 196 k-points, spin-polarised): from 26 s (bands at 25 k-points) to 84 s (bands at 320 k-points) on 16 vCPUs, summing to 6.0 min.", "BoltzTraP2, band interpolation and Boltzmann transport, 4 runs (14 atoms, 20 bands): from 3 s (56 irreducible k-points) to 4 s (266 irreducible k-points) on 4 vCPUs (Intel Xeon), summing to 15 s.", "Together these used 98 vCPU-minutes."]}}